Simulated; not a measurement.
{"series": "Re on Al's site in different crystals", "what_changes": "the host, in order of its band gap", "about": "These values are gathered from the members' own records, and the series may have further members that aren't given here. A pair of members is compared in the methods that have both. The methods disagree on it if two put it in opposite orders, each by more than any stated margin, and it's otherwise too close to tell if one is within that margin. Signs are counted likewise. A percentage is null where the mean size is within the margin. Agreement between methods doesn't show that they're right.", "quantities": [{"quantity": "the donor level, at which it stops being positive, in eV below the conduction-band bottom", "methods_and_checks": ["Each member is one guest atom in a supercell at one k-point, corrected for the cell's size, and usually by a larger cell in r²SCAN, which in narrow gaps has four. With VASP its structures were searched for in PBEsol and relaxed in r²SCAN, with rVV10 where that is named. The hybrids HSE06 and DD-RSH-CAM, in our DFT code, start mainly from those and from each other's, and r²SCAN's levels are set against HSE06's band edges, so the three aren't independent. Spin–orbit coupling is left out. Where an element has several sites, members may be on different ones. A value that isn't settled is left out, and the members' own records have further doubts. On 104 measured levels r²SCAN was 14% of the gap off on average, which passed our mark. It missed on 3d metals on a site and in Ge. On 105 measured levels HSE06 was 13% of the gap off on average, which passed our mark. It missed on 3d metals on a site, on interstitials and in Ge. On 98 measured levels DD-RSH-CAM was 16% of the gap off on average, which passed our mark. It missed on 3d metals on a site, on interstitials, in Ge, on single acceptors, on interstitial hydrogen and on 3d metals. The tests of the method as it's run here weren't blind: the calculation, and our rules for which values count, were refined after results on those cases had been seen, though nothing was fitted to them. In earlier blind tests against measurement, all three passed our mark on hydrogen and missed it on single donors, and r²SCAN passed it on 3d metals and missed it on single acceptors. A level in the gap is never negative, so the tally of signs says nothing here."], "members": [{"member": "In3AlAs4 (P-43m)", "r²SCAN+rVV10": 0.46, "HSE06": 0.5, "DD-RSH-CAM": 0.6}, {"member": "GaAlSb2 (P-4m2)", "r²SCAN+rVV10": 0.88, "HSE06": 0.97, "DD-RSH-CAM": 1.02}, {"member": "Al2SbAs (P-4m2)", "r²SCAN+rVV10": 0.79, "HSE06": 0.91, "DD-RSH-CAM": 0.94}, {"member": "Ga7AlAs8 (F-43m)", "r²SCAN": 1.16, "HSE06": 1.18, "DD-RSH-CAM": 1.38}, {"member": "Al4Sb3As (P-43m)", "r²SCAN+rVV10": 0.94, "HSE06": 1.07, "DD-RSH-CAM": 1.07}, {"member": "Ga3AlAs4 (P-43m)", "r²SCAN": 1.27, "HSE06": 1.3, "DD-RSH-CAM": 1.48}, {"member": "Al8SbAs7 (F-43m)", "r²SCAN": 0.9, "HSE06": 1.01, "DD-RSH-CAM": 1.09}, {"member": "AlSb (F-43m)", "r²SCAN+rVV10": 1.36, "HSE06": 1.5, "DD-RSH-CAM": 1.43}, {"member": "GaAlAs2 (P-4m2)", "r²SCAN": 1.26, "HSE06": 1.3, "DD-RSH-CAM": 1.44}, {"member": "AlAs (F-43m)", "r²SCAN": 1.25, "HSE06": 1.35, "DD-RSH-CAM": 1.44}, {"member": "InAl3As4 (P-43m)", "r²SCAN": 1.34, "HSE06": 1.41, "DD-RSH-CAM": 1.48}, {"member": "Ga3AlP4 (P-43m)", "r²SCAN": 1.73, "HSE06": 1.76, "DD-RSH-CAM": 1.77}, {"member": "InAlP2 (P-4m2)", "r²SCAN": 1.49, "HSE06": 1.56, "DD-RSH-CAM": 1.6}, {"member": "AlP (F-43m)", "r²SCAN": 1.25, "HSE06": 1.35, "DD-RSH-CAM": 1.46}, {"member": "GaAl3P4 (P-43m)", "r²SCAN": 1.36, "HSE06": 1.44, "DD-RSH-CAM": 1.53}, {"member": "InAl3P4 (P-43m)", "r²SCAN": 1.39, "HSE06": 1.47, "DD-RSH-CAM": 1.54}, {"member": "YAl3N4 (Cm)", "note": "It is (+2/0) in DD-RSH-CAM.", "r²SCAN": 1.29, "HSE06": 1.33, "DD-RSH-CAM": 1.48}, {"member": "InAl7N8 (Cm)", "r²SCAN": 1.31, "HSE06": 1.41, "DD-RSH-CAM": 1.58}, {"member": "Al7BN8 (Cm)", "note": "HSE06 isn't given the part of the larger supercell's change that it has already gained.", "r²SCAN": 1.92, "HSE06": 2.0, "DD-RSH-CAM": 2.28}, {"member": "LaAlO3 (R-3c)", "r²SCAN": 1.15, "HSE06": 1.21, "DD-RSH-CAM": 1.37}, {"member": "GaAl7N8 (Cm)", "r²SCAN": 1.97, "HSE06": 2.06, "DD-RSH-CAM": 2.26}, {"member": "ScAl7N8 (Cm)", "r²SCAN": 2.01, "HSE06": 2.01, "DD-RSH-CAM": 2.31}, {"member": "AlN (P6_3mc)", "r²SCAN": 2.3, "HSE06": 2.39, "DD-RSH-CAM": 2.59}, {"member": "Y3Al5O12 (Ia-3d)", "r²SCAN": 1.34, "HSE06": 1.35, "DD-RSH-CAM": 1.93}, {"member": "MgAl2O4 (Fd-3m)", "r²SCAN": 2.55, "HSE06": 2.56, "DD-RSH-CAM": 3.16}, {"member": "Al2O3 (R-3c)", "note": "It was also given starting structures that our other runs suggested, which other members may have lacked.", "r²SCAN": 3.31, "HSE06": 3.41, "DD-RSH-CAM": 4.01}], "agreement": {"margin": 0.05, "all methods": {"on_each_member's_sign": {"agree": 26, "disagree": 0}, "on_each_pair's_order": {"agree": 269, "disagree": 9, "too_close_to_tell": 47}}, "DD-RSH-CAM against HSE06": {"on_each_member's_sign": {"agree": 26, "disagree": 0}, "on_each_pair's_order": {"agree": 273, "disagree": 9, "too_close_to_tell": 43}, "mean_difference": 0.17, "mean_absolute_difference_as_percent_of_the_mean_size": 11.5, "mean_absolute_difference_in_changes_between_members_as_percent_of_their_mean_size": 29.2}, "r²SCAN against HSE06": {"on_each_member's_sign": {"agree": 21, "disagree": 0}, "on_each_pair's_order": {"agree": 178, "disagree": 0, "too_close_to_tell": 32}, "mean_difference": -0.0624, "mean_absolute_difference_as_percent_of_the_mean_size": 3.8, "mean_absolute_difference_in_changes_between_members_as_percent_of_their_mean_size": 7.0}, "r²SCAN+rVV10 against HSE06": {"on_each_member's_sign": {"agree": 5, "disagree": 0}, "on_each_pair's_order": {"agree": 10, "disagree": 0}, "mean_difference": -0.104, "mean_absolute_difference_as_percent_of_the_mean_size": 10.5, "mean_absolute_difference_in_changes_between_members_as_percent_of_their_mean_size": 11.1}}}, {"quantity": "the acceptor level, at which it turns negative, in eV above the valence-band top", "methods_and_checks": ["Each member is one guest atom in a supercell at one k-point, corrected for the cell's size, and usually by a larger cell in r²SCAN, which in narrow gaps has four. With VASP its structures were searched for in PBEsol and relaxed in r²SCAN, with rVV10 where that is named. The hybrids HSE06 and DD-RSH-CAM, in our DFT code, start mainly from those and from each other's, and r²SCAN's levels are set against HSE06's band edges, so the three aren't independent. Spin–orbit coupling is left out. Where an element has several sites, members may be on different ones. A value that isn't settled is left out, and the members' own records have further doubts. On 104 measured levels r²SCAN was 14% of the gap off on average, which passed our mark. It missed on 3d metals on a site and in Ge. On 105 measured levels HSE06 was 13% of the gap off on average, which passed our mark. It missed on 3d metals on a site, on interstitials and in Ge. On 98 measured levels DD-RSH-CAM was 16% of the gap off on average, which passed our mark. It missed on 3d metals on a site, on interstitials, in Ge, on single acceptors, on interstitial hydrogen and on 3d metals. The tests of the method as it's run here weren't blind: the calculation, and our rules for which values count, were refined after results on those cases had been seen, though nothing was fitted to them. In earlier blind tests against measurement, all three passed our mark on hydrogen and missed it on single donors, and r²SCAN passed it on 3d metals and missed it on single acceptors. A level in the gap is never negative, so the tally of signs says nothing here."], "members": [{"member": "In3AlAs4 (P-43m)", "note": "None was found in each method."}, {"member": "GaAlSb2 (P-4m2)", "note": "None was found in r²SCAN+rVV10 and HSE06.", "DD-RSH-CAM": 1.11}, {"member": "Al2SbAs (P-4m2)", "note": "None was found in r²SCAN+rVV10 and HSE06.", "DD-RSH-CAM": 1.37}, {"member": "Ga7AlAs8 (F-43m)", "note": "None was found in r²SCAN and HSE06.", "DD-RSH-CAM": 1.6}, {"member": "Al4Sb3As (P-43m)", "r²SCAN+rVV10": 1.34, "HSE06": 1.28, "DD-RSH-CAM": 1.13}, {"member": "Ga3AlAs4 (P-43m)", "r²SCAN": 1.63, "HSE06": 1.66, "DD-RSH-CAM": 1.7}, {"member": "Al8SbAs7 (F-43m)", "note": "None was found in r²SCAN and HSE06.", "DD-RSH-CAM": 1.76}, {"member": "AlSb (F-43m)", "r²SCAN+rVV10": 1.48, "HSE06": 1.39, "DD-RSH-CAM": 1.4}, {"member": "GaAlAs2 (P-4m2)", "r²SCAN": 1.77, "HSE06": 1.76, "DD-RSH-CAM": 1.81}, {"member": "AlAs (F-43m)", "r²SCAN": 2.04, "HSE06": 1.98, "DD-RSH-CAM": 2.05}, {"member": "InAl3As4 (P-43m)", "r²SCAN": 1.81, "HSE06": 1.77, "DD-RSH-CAM": 1.64}, {"member": "Ga3AlP4 (P-43m)", "r²SCAN": 1.89, "HSE06": 1.89, "DD-RSH-CAM": 1.98}, {"member": "InAlP2 (P-4m2)", "r²SCAN": 1.82, "HSE06": 1.8, "DD-RSH-CAM": 1.86}, {"member": "AlP (F-43m)", "note": "None was found in r²SCAN.", "HSE06": 2.26, "DD-RSH-CAM": 2.38}, {"member": "GaAl3P4 (P-43m)", "r²SCAN": 2.15, "HSE06": 2.11, "DD-RSH-CAM": 2.22}, {"member": "InAl3P4 (P-43m)", "r²SCAN": 2.1, "HSE06": 2.05, "DD-RSH-CAM": 2.14}, {"member": "YAl3N4 (Cm)", "r²SCAN": 2.85, "HSE06": 2.78, "DD-RSH-CAM": 3.28}, {"member": "InAl7N8 (Cm)", "r²SCAN": 3.99, "HSE06": 3.9, "DD-RSH-CAM": 4.13}, {"member": "Al7BN8 (Cm)", "note": "HSE06 isn't given the part of the larger supercell's change that it has already gained.", "r²SCAN": 3.5, "HSE06": 3.41, "DD-RSH-CAM": 3.89}, {"member": "LaAlO3 (R-3c)", "r²SCAN": 4.59, "HSE06": 4.73, "DD-RSH-CAM": 5.54}, {"member": "GaAl7N8 (Cm)", "r²SCAN": 4.44, "HSE06": 4.33, "DD-RSH-CAM": 4.6}, {"member": "ScAl7N8 (Cm)", "r²SCAN": 4.01, "HSE06": 3.99, "DD-RSH-CAM": 4.44}, {"member": "AlN (P6_3mc)", "r²SCAN": 4.45, "HSE06": 4.34, "DD-RSH-CAM": 4.64}, {"member": "Y3Al5O12 (Ia-3d)", "note": "It is (0/−2) in DD-RSH-CAM.", "r²SCAN": 5.47, "HSE06": 5.64, "DD-RSH-CAM": 7.04}, {"member": "MgAl2O4 (Fd-3m)", "r²SCAN": 5.76, "HSE06": 5.81, "DD-RSH-CAM": 7.31}, {"member": "Al2O3 (R-3c)", "note": "It was also given starting structures that our other runs suggested, which other members may have lacked.", "r²SCAN": 6.1, "HSE06": 6.06, "DD-RSH-CAM": 7.39}], "agreement": {"margin": 0.05, "all methods": {"on_each_member's_sign": {"agree": 21, "disagree": 0}, "on_each_pair's_order": {"agree": 203, "disagree": 1, "too_close_to_tell": 6}}, "HSE06 against DD-RSH-CAM": {"on_each_member's_sign": {"agree": 21, "disagree": 0}, "on_each_pair's_order": {"agree": 205, "disagree": 1, "too_close_to_tell": 4}, "mean_difference": -0.363, "mean_absolute_difference_as_percent_of_the_mean_size": 11.3, "mean_absolute_difference_in_changes_between_members_as_percent_of_their_mean_size": 22.6}, "r²SCAN against DD-RSH-CAM": {"on_each_member's_sign": {"agree": 18, "disagree": 0}, "on_each_pair's_order": {"agree": 146, "disagree": 1, "too_close_to_tell": 6}, "mean_difference": -0.405, "mean_absolute_difference_as_percent_of_the_mean_size": 11.3, "mean_absolute_difference_in_changes_between_members_as_percent_of_their_mean_size": 24.8}, "r²SCAN+rVV10 against DD-RSH-CAM": {"on_each_member's_sign": {"agree": 2, "disagree": 0}, "on_each_pair's_order": {"agree": 1, "disagree": 0}, "mean_difference": 0.145, "mean_absolute_difference_as_percent_of_the_mean_size": 11.5, "mean_absolute_difference_in_changes_between_members_as_percent_of_their_mean_size": 48.1}}}, {"quantity": "formation energy from the elements at 0 K, with the Fermi level in mid-gap, in eV", "methods_and_checks": ["The guest comes from its element at 0 K, and any atom that it replaces returns to its own, so no compound limits their chemical potentials. The Fermi level is in the middle of HSE06's gap, and each method has its own lowest charge there. The elements have r²SCAN's structures and magnetic orders in each method, but for weak moments and moves worth under 0.05 eV, and any change that r²SCAN found in a larger supercell is added in each. Unless it's noted otherwise, the r²SCAN and rev-vdW-DF2 values are VASP's, shifted by our DFT code's difference from it on single points in r²SCAN. The HSE06 value comes from the same code and supercells as its levels, with no dispersion forces. The rev-vdW-DF2 value comes from single points in VASP on r²SCAN's structures and spins, at each charge within 0.5 eV of the lowest in r²SCAN. HSE06's and rev-vdW-DF2's formation energies haven't been checked against measurements."], "members": [{"member": "In3AlAs4 (P-43m)", "note": "HSE06's value rests on elemental Re, and a hybrid is poorly suited to a metal with partly filled d bands.", "r²SCAN+rVV10": 3.58, "HSE06": 3.55, "rev-vdW-DF2": 3.52}, {"member": "GaAlSb2 (P-4m2)", "note": "HSE06's value rests on elemental Re, and a hybrid is poorly suited to a metal with partly filled d bands.", "r²SCAN+rVV10": 3.63, "HSE06": 3.65, "rev-vdW-DF2": 3.59}, {"member": "Al2SbAs (P-4m2)", "note": "HSE06's value rests on elemental Re, and a hybrid is poorly suited to a metal with partly filled d bands.", "r²SCAN+rVV10": 3.92, "HSE06": 3.81, "rev-vdW-DF2": 3.9}, {"member": "Ga7AlAs8 (F-43m)", "note": "HSE06's value rests on elemental Re, and a hybrid is poorly suited to a metal with partly filled d bands.", "r²SCAN": 3.45, "HSE06": 3.51, "rev-vdW-DF2": 3.5}, {"member": "Al4Sb3As (P-43m)", "note": "HSE06's value rests on elemental Re, and a hybrid is poorly suited to a metal with partly filled d bands.", "r²SCAN+rVV10": 3.91, "HSE06": 3.8, "rev-vdW-DF2": 3.92}, {"member": "Ga3AlAs4 (P-43m)", "note": "HSE06's value rests on elemental Re, and a hybrid is poorly suited to a metal with partly filled d bands.", "r²SCAN": 3.44, "HSE06": 3.47, "rev-vdW-DF2": 3.52}, {"member": "Al8SbAs7 (F-43m)", "note": "HSE06's value rests on elemental Re, and a hybrid is poorly suited to a metal with partly filled d bands.", "r²SCAN": 3.88, "HSE06": 3.86, "rev-vdW-DF2": 3.94}, {"member": "AlSb (F-43m)", "note": "HSE06's value rests on elemental Re, and a hybrid is poorly suited to a metal with partly filled d bands.", "r²SCAN+rVV10": 3.96, "HSE06": 3.9, "rev-vdW-DF2": 3.96}, {"member": "GaAlAs2 (P-4m2)", "note": "HSE06's value rests on elemental Re, and a hybrid is poorly suited to a metal with partly filled d bands.", "r²SCAN": 3.62, "HSE06": 3.65, "rev-vdW-DF2": 3.66}, {"member": "AlAs (F-43m)", "note": "HSE06's value rests on elemental Re, and a hybrid is poorly suited to a metal with partly filled d bands.", "r²SCAN": 3.98, "HSE06": 3.93, "rev-vdW-DF2": 4.05}, {"member": "InAl3As4 (P-43m)", "note": "HSE06's value rests on elemental Re, and a hybrid is poorly suited to a metal with partly filled d bands.", "r²SCAN": 3.93, "HSE06": 3.89, "rev-vdW-DF2": 4.02}, {"member": "Ga3AlP4 (P-43m)", "note": "HSE06's value rests on elemental Re, and a hybrid is poorly suited to a metal with partly filled d bands.", "r²SCAN": 2.91, "HSE06": 3.0, "rev-vdW-DF2": 3.03}, {"member": "InAlP2 (P-4m2)", "note": "HSE06's value rests on elemental Re, and a hybrid is poorly suited to a metal with partly filled d bands.", "r²SCAN": 3.18, "HSE06": 3.25, "rev-vdW-DF2": 3.25}, {"member": "AlP (F-43m)", "note": "HSE06's value rests on elemental Re, and a hybrid is poorly suited to a metal with partly filled d bands.", "r²SCAN": 3.43, "HSE06": 3.44, "rev-vdW-DF2": 3.52}, {"member": "GaAl3P4 (P-43m)", "note": "HSE06's value rests on elemental Re, and a hybrid is poorly suited to a metal with partly filled d bands.", "r²SCAN": 3.31, "HSE06": 3.35, "rev-vdW-DF2": 3.44}, {"member": "InAl3P4 (P-43m)", "note": "HSE06's value rests on elemental Re, and a hybrid is poorly suited to a metal with partly filled d bands.", "r²SCAN": 3.38, "HSE06": 3.4, "rev-vdW-DF2": 3.49}, {"member": "YAl3N4 (Cm)", "note": "HSE06's value rests on elemental Re, and a hybrid is poorly suited to a metal with partly filled d bands. The shift of VASP's values is 0.27 eV downwards.", "r²SCAN": 4.41, "HSE06": 4.47, "rev-vdW-DF2": 4.78}, {"member": "InAl7N8 (Cm)", "note": "The charge in mid-gap is +2 in r²SCAN, +1 in HSE06, +1 in rev-vdW-DF2. HSE06's value rests on elemental Re, and a hybrid is poorly suited to a metal with partly filled d bands. The shift of VASP's values is 0.28 eV downwards.", "r²SCAN": 5.91, "HSE06": 5.95, "rev-vdW-DF2": 6.07}, {"member": "Al7BN8 (Cm)", "note": "HSE06's value rests on elemental Re, and a hybrid is poorly suited to a metal with partly filled d bands. HSE06 isn't given the part of the larger supercell's change that it has already gained.", "r²SCAN": 6.03, "HSE06": 5.91, "rev-vdW-DF2": 6.08}, {"member": "LaAlO3 (R-3c)", "note": "HSE06's value rests on elemental Re, and a hybrid is poorly suited to a metal with partly filled d bands. The shift of VASP's values is 0.38 eV downwards.", "r²SCAN": 5.64, "HSE06": 5.4, "rev-vdW-DF2": 5.97}, {"member": "GaAl7N8 (Cm)", "note": "HSE06's value rests on elemental Re, and a hybrid is poorly suited to a metal with partly filled d bands. The shift of VASP's values is 0.20 eV downwards.", "r²SCAN": 6.59, "HSE06": 6.46, "rev-vdW-DF2": 6.67}, {"member": "ScAl7N8 (Cm)", "note": "HSE06's value rests on elemental Re, and a hybrid is poorly suited to a metal with partly filled d bands.", "r²SCAN": 5.87, "HSE06": 5.71, "rev-vdW-DF2": 5.95}, {"member": "AlN (P6_3mc)", "note": "HSE06's value rests on elemental Re, and a hybrid is poorly suited to a metal with partly filled d bands.", "r²SCAN": 6.7, "HSE06": 6.55, "rev-vdW-DF2": 6.78}, {"member": "Y3Al5O12 (Ia-3d)", "note": "HSE06's value rests on elemental Re, and a hybrid is poorly suited to a metal with partly filled d bands. The shift of VASP's values is 0.34 eV downwards.", "r²SCAN": 5.4, "HSE06": 5.09, "rev-vdW-DF2": 5.79}, {"member": "MgAl2O4 (Fd-3m)", "note": "HSE06's value rests on elemental Re, and a hybrid is poorly suited to a metal with partly filled d bands. The shift of VASP's values is 0.32 eV downwards.", "r²SCAN": 6.14, "HSE06": 5.87, "rev-vdW-DF2": 6.53}, {"member": "Al2O3 (R-3c)", "note": "HSE06's value rests on elemental Re, and a hybrid is poorly suited to a metal with partly filled d bands. The shift of VASP's values is 0.35 eV downwards. It was also given starting structures that our other runs suggested, which other members may have lacked.", "r²SCAN": 7.27, "HSE06": 7.01, "rev-vdW-DF2": 7.66}], "agreement": {"margin": 0.1, "all methods": {"on_each_member's_sign": {"agree": 26, "disagree": 0}, "on_each_pair's_order": {"agree": 282, "disagree": 0, "too_close_to_tell": 43}}, "rev-vdW-DF2 against HSE06": {"on_each_member's_sign": {"agree": 26, "disagree": 0}, "on_each_pair's_order": {"agree": 283, "disagree": 0, "too_close_to_tell": 42}, "mean_difference": 0.181, "mean_absolute_difference_as_percent_of_the_mean_size": 4.2, "mean_absolute_difference_in_changes_between_members_as_percent_of_their_mean_size": 16.8}, "r²SCAN against HSE06": {"on_each_member's_sign": {"agree": 21, "disagree": 0}, "on_each_pair's_order": {"agree": 193, "disagree": 0, "too_close_to_tell": 17}, "mean_difference": 0.0619, "mean_absolute_difference_as_percent_of_the_mean_size": 2.3, "mean_absolute_difference_in_changes_between_members_as_percent_of_their_mean_size": 9.7}, "r²SCAN+rVV10 against HSE06": {"on_each_member's_sign": {"agree": 5, "disagree": 0}, "on_each_pair's_order": {"agree": 6, "disagree": 0, "too_close_to_tell": 4}, "mean_difference": 0.058, "mean_absolute_difference_as_percent_of_the_mean_size": 1.8, "mean_absolute_difference_in_changes_between_members_as_percent_of_their_mean_size": 39.5}}}]}